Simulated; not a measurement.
{"formula": "NaTl2Rh3F12", "space_group": "R-3m", "property": "relaxed structure and formation energy", "method": {"name": "r²SCAN", "program": "our DFT code", "known_error": "On oxides and halides in our tests, it missed measured formation enthalpies by 0.07 eV per atom and volumes by 1% on average. Its competing phases and elements may have used any of our builds. Put on one zero, their energies agreed within 0.13 meV per atom in nine of ten, but about one magnetic run in fifty ended in another state."}, "notes": ["A learned potential took the relaxation's first steps, and DFT finished it. No distortion of lower symmetry was looked for, except any that an order of spins or orbitals brings, so the crystal may be unstable against one.", "The values with spin–orbit coupling rest on a further run, with no atom moved. All the others leave it out. In our tests on six compounds, our DFT code and VASP differed by 0.01 eV per atom on average in the coupling's effect on the formation energy.", "The hull is built from a list of measured and predicted phases of these elements, in the same method. Most of those were relaxed by a learned potential and then loosely by DFT, which in a few left the potential's cell as it was.", "In our tests the cohesive energies of 22 transition metals missed by 0.4 eV per atom on average, and a compound carries its elements' errors in proportion.", "Without spin–orbit coupling, which lowers free atoms of Tl, Pb, Bi and Po, the cohesive energy is too high.", "A label such as F1 counts that element's sites, in the structure's order.", "The formation energy is relative to bcc Na, hcp Tl, fcc Rh and F₂ molecules.", "Our list of phases has no other structure of this formula, so none was compared.", "In our tests on compounds of Rh, Ir, Pd, Pt or Au with oxygen or a halogen, the gap in r²SCAN was typically 30 to 50% narrower than HSE06's, which may itself be too wide."], "structure": {"cell": {"a": 7.362, "c": 17.876}, "sites": [["Na", "3a", 0, 0, 0], ["Tl", "6c", 0, 0, 0.3705], ["Rh", "9d", 0.5, 0, 0.5], ["F", "18h", 0.1366, 0.8634, 0.1531], ["F", "18h", 0.1571, 0.8429, 0.7234]], "relaxed_in": "r²SCAN", "before_relaxation": {"source": "a calculated one from the Alexandria database", "space_group": "R-3m", "cell": {"a": 7.49, "c": 18.4}, "sites": [["Na", "3a", 0, 0, 0], ["Tl", "6c", 0, 0, 0.3659], ["Rh", "9d", 0.5, 0, 0.5], ["F", "18h", 0.1369, 0.8631, 0.1542], ["F", "18h", 0.159, 0.841, 0.7246]]}}, "values": {"formation_energy_eV_per_atom": -1.991, "energy_above_hull_meV_per_atom": 29, "cohesive_energy_eV_per_atom": 3.77, "band_gap_eV": 1.51, "gap_is_direct": false, "least_direct_gap_eV": 1.58, "density_g_per_cm3": 5.75, "volume_Å3_per_atom": 15.54, "magnetic_order": "none", "formation_energy_with_spin_orbit_eV_per_atom": -1.972, "band_gap_with_spin_orbit_eV": 1.43, "least_direct_gap_with_spin_orbit_eV": 1.44, "dimensions_of_bonding": 3, "is_polar": false, "nearest_neighbours_Å": {"Rh–F": 1.97, "Na–F": 2.47, "Tl–F": 2.61}, "neighbours": {"Na": "6 F at 2.47 Å", "Tl": "3 F at 2.61 Å [TlF₃ trigonal pyramid]", "Rh": "6 F (2 at 1.97 and 4 at 1.98 Å) [RhF₆ octahedron, angles 81 to 99°]", "F1": "2 Rh at 1.98 Å (137° apart)", "F2": "1 Rh at 1.97 Å, 1 Na at 2.47 Å and 1 Tl at 2.61 Å"}, "shortest_distances_of_other_pairs_Å": {"Na–Rh": 3.66, "Rh–Rh": 3.68}, "lowest_mixture_of_other_formulas": [{"formula": "NaTl2RhF6", "space_group": "Fm-3m", "share_of_atoms": 0.556, "formation_energy_eV_per_atom": -2.186, "structure_is_from": "the Materials Project"}, {"formula": "RhF3", "space_group": "R-3c", "share_of_atoms": 0.444, "formation_energy_eV_per_atom": -1.811, "structure_is_from": "the Materials Project"}], "energy_above_that_mixture_meV_per_atom": 29}, "notes_on_the_results": {"notes": ["Through its 6 F, Na shares corners with 6 Tl and 6 Rh. Through its 3 F, Tl shares corners with 3 Na and 3 Rh. Through its 6 F, Rh shares corners with 2 Na, 2 Tl and 4 Rh (Rh–F–Rh 137°).", "No moments survive from a start with parallel spins.", "The band gap is indirect, from the zone-boundary point k = (0.5, 0, 0.5) to Γ. The least direct gap lies at a point near k = (0, 0, 0.83). Here k is in the reciprocal axes of the conventional cell."]}, "run_times": {"relaxation_and_ground_state": ["The learned potential PET-MAD, first guess at the structure, which DFT may not use (18 atoms): 10 s on 4 vCPUs (Intel Xeon).", "Our DFT code, r²SCAN single point, 2 runs (18 atoms, 3×3×3 k-mesh): 7 s and 13 s (spin-polarised) on 4 vCPUs (Intel Xeon).", "Our DFT code, r²SCAN relaxation (18 atoms, 3×3×3 k-mesh, 7 steps): 17 s on 4 vCPUs (Intel Xeon).", "Our DFT code, r²SCAN relaxation (18 atoms, 5×5×5 k-mesh, 2 steps): 8 s on 16 vCPUs (Intel Xeon).", "Our DFT code, r²SCAN single point with band energies, 2 runs (18 atoms, 50 k-points): 13 s (bands at 15 k-points) and 18 s (bands at 33 k-points) on 4 vCPUs (Intel Xeon).", "Our DFT code, r²SCAN+SOC single point with band energies (18 atoms, 3×3×3 k-mesh, bands at 11 k-points): 6 s on 16 vCPUs (AMD EPYC).", "Together these used 8.9 vCPU-minutes."]}}